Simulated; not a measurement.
{"formula": "Ca2MnRh2", "space_group": "Immm", "property": "magnetic ground state among collinear orders", "method": {"name": "r²SCAN", "program": "dft", "known_error": "On metals of V to Ni other than oxides and halides in our tests, it told rightly whether a magnet has a net moment or is an antiferromagnet in 82 of 96, made strong magnets' net moments 14% too large on average, and gave moments to 13 of 22 that have no magnetic order. Its competing phases and elements may have used any of our builds. Put on one zero, their energies agreed within 0.13 meV per atom in nine of ten, but about one magnetic run in fifty ended in another state."}, "notes": ["The moments are spins alone, and a site's is that within a sphere whose radius is about 0.4 of its atom's shortest bond.", "Plain r²SCAN's moments in the antiferromagnetic metals that we tested were about right where the measured ones are large, but 1 to 2 μB too high where those are about 2 μB or less. Plain r²SCAN also gives moments, small or large, to many metals that have no magnetic order."], "caution": "Some of these results are doubtful; see the notes after them.", "structure": {"cell": {"a": 4.083, "b": 5.694, "c": 8.862}, "sites": [["Ca", "4i", 0, 0, 0.2979], ["Mn", "2b", 0, 0.5, 0.5], ["Rh", "4g", 0, 0.2643, 0]], "relaxed_in": "r²SCAN", "starting_structure": "a calculated one from the Alexandria database"}, "values": {"magnetic_order": "antiferromagnetic", "kind_of_order_is_decided_in_this_method": true, "net_moment_μB_per_formula_unit": 0.0, "site_moments_μB": {"Mn": [3.89, -3.89]}, "list_of_orders": [{"order": "the ground state's order (spins opposed in all of the Mn–Mn pairs at 4.10 Å, half at 5.65 Å and all at 5.67 Å)", "energy_meV_per_magnetic_atom": -54}, {"order": "spins opposed in all of the Mn–Mn pairs at 4.10 Å, half at 5.65 Å and none at 5.67 Å", "energy_meV_per_magnetic_atom": -24}, {"order": "spins opposed in none of the Mn–Mn pairs at 4.10 Å, half at 5.65 Å and all at 5.67 Å", "energy_meV_per_magnetic_atom": -3.0}, {"order": "parallel spins", "energy_meV_per_magnetic_atom": 0}]}, "ground_state": {"method": "r²SCAN", "program": "dft", "energy_above_hull_meV_per_atom": 0}, "notes_on_the_results": {"notes": ["By their coarse meshes of k-points, the list's energies can be several meV off.", "Spins are opposed in all of the Mn–Mn pairs at 4.08 Å and in half at 5.65 Å. The spins form alternating (110) layers, 3.3 Å apart.", "This is the lowest state found from five collinear starts. The list's distances and energies, per Mn, are from rougher runs with fewer k-points, on the structure relaxed from parallel spins. With the two compared states relaxed and with the full k-points, this state lies 56 meV per Mn below parallel spins. The list leaves out further states, from +2.6 up."]}}